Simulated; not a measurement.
{"formula": "C13H9N3O6S2", "space_group": "P-1", "property": "refractive index and optical absorption", "method": {"name": "r²SCAN+rVV10 by independent particles, moved to HSE06's gap, without excitons, local fields, phonons or spin–orbit coupling", "program": "dft", "known_error": "In our tests on three crystals of molecules or rare-gas atoms the refractive index was 6 to 9% too high, partly because their relaxed cells are denser than the measured ones."}, "notes": ["Local fields, which are strong in a molecule or a molecular ion, would lower the index most along its bonds, and can halve the birefringence, though they hardly changed a carbonate's.", "The onsets rest on HSE06's gap, which is too narrow in such crystals, and leave out excitons, which lower a real edge and so take back much of that error, or reverse it. In our two tests, that gap lay 0.3 and 0.4 eV above the measured edge of absorption.", "Coordinates of k are in the reciprocal axes of the conventional cell."], "caution": "The crystal's structure or ground state is in some doubt; see the notes after the results.", "values": {"refractive_index_at_long_wavelengths": 1.94, "electronic_permittivity": 3.76, "refractive_index_at_589_nm": 2.07, "refractive_index_at_589_nm_by_polarisation": {"nearly perpendicular to the bc plane": 1.82, "at 45° from b": 2.13, "at 38° from c": 2.24}, "birefringence_at_long_wavelengths": 0.445, "birefringence_at_589_nm": 0.418, "abbe_number": null, "onset_of_direct_absorption_at_1_per_μm_eV": 2.41, "onset_above_band_gap_eV": 0.04, "onset_of_direct_absorption_at_10_per_μm_eV": 2.94, "direct_absorption_at_589_nm_per_μm": 0, "efficiency_of_an_ideal_solar_cell_0.5_μm_thick_by_direct_absorption_percent": 13.2}, "structure": {"cell": {"a": 6.636, "b": 8.847, "c": 12.602, "alpha": 83.09, "beta": 88.13, "gamma": 71.25}, "sites": [["C", "2i", 0.0971, 0.0576, 0.2344], ["C", "2i", 0.0937, 0.0552, 0.3431], ["C", "2i", 0.1221, 0.5352, 0.7571], ["C", "2i", 0.169, 0.8994, 0.2051], ["C", "2i", 0.2232, 0.3596, 0.7505], ["C", "2i", 0.2178, 0.7791, 0.2918], ["C", "2i", 0.27, 0.2419, 0.8398], ["C", "2i", 0.2629, 0.2962, 0.652], ["C", "2i", 0.2927, 0.6208, 0.2627], ["C", "2i", 0.2983, 0.6232, 0.1538], ["C", "2i", 0.329, 0.1341, 0.6403], ["C", "2i", 0.3384, 0.0782, 0.8324], ["C", "2i", 0.3651, 0.0266, 0.7322], ["H", "2i", 0.0159, 0.5543, 0.8253], ["H", "2i", 0.0323, 0.592, 0.6845], ["H", "2i", 0.0528, 0.1657, 0.1788], ["H", "2i", 0.0475, 0.1563, 0.3891], ["H", "2i", 0.2429, 0.5922, 0.7673], ["H", "2i", 0.3404, 0.5115, 0.3177], ["H", "2i", 0.3475, 0.5215, 0.1086], ["H", "2i", 0.3527, 0.0943, 0.5617], ["H", "2i", 0.3714, -0.0072, 0.9035], ["O", "2i", 0.1736, 0.3637, 0.4737], ["O", "2i", 0.2526, 0.1824, 0.0226], ["O", "2i", 0.2446, 0.4232, 0.9618], ["O", "2i", 0.2943, 0.5232, 0.5516], ["O", "2i", 0.4511, 0.7629, 0.8065], ["O", "2i", 0.4609, 0.8118, 0.6339], ["N", "2i", 0.2527, 0.2865, 0.9491], ["N", "2i", 0.2403, 0.4035, 0.5519], ["N", "2i", 0.4315, 0.8545, 0.7236], ["S", "2i", 0.1755, 0.8631, 0.4103], ["S", "2i", 0.2152, 0.8151, 0.0866]], "relaxed_in": "r²SCAN+rVV10", "starting_structure": "a measured one from the Crystallography Open Database"}, "ground_state": {"method": "r²SCAN+rVV10", "program": "dft", "energy_above_hull_meV_per_atom": 529, "magnetic_order": "none"}, "notes_on_the_results": {"notes": ["Every transition is moved up by 0.74 eV, which makes the least direct gap 2.41 eV, as in HSE06. The band gap in HSE06 is 2.38 eV, and without phonons nothing is absorbed between the two.", "The transition across r²SCAN+rVV10's least direct gap, at a point near k = (0.37, 0.6, −0.38), is weak: its Kane energy 2|p|²/m is 0.07 eV, as a mean over polarisations. That is summed over the 2 transitions within about 0.03 eV of the lowest. The first transition at that point whose mean Kane energy is 1 eV or more lies 2.19 eV higher.", "Some polarisation reaches 1 per μm at 2.41 eV, and at 2.51 eV all of them do, a spread of 0.10 eV. The first polarisation lies at 9° from a and the last at 43° from c, 88° apart.", "Up to 9 eV, the mean ε₂, smoothed by 0.1 eV, has 6 peaks, of which the lowest in energy and the most prominent are 0.81 at 2.6 eV, 6.8 at 4.7 eV, 5.8 at 5.1 eV and 3.5 at 7.3 eV.", "The mean index rises by 0.0813 from 656 to 486 nm, for an Abbe number of 13.2, which doesn't count, since the crystal absorbs at or near those wavelengths.", "Sunlight (AM1.5G) offers 7.8 mA/cm² above the band gap of 2.38 eV, of which a film 500 nm thick on a mirror, with no reflection at its front, absorbs 6.9. With only the radiative loss of a perfect absorber with that gap, a film's efficiency would be 13.2%.", "The remaining notes are on the crystal's structure and ground state.", "In our tests on crystals of molecules, so narrow a gap in r²SCAN+rVV10 was typically 25 to 40% narrower than HSE06's, which may itself be too narrow."]}, "run_times": {"this_property": ["HSE06 single point with band energies (66 atoms, 18 k-points, bands at 8 k-points): 1.9 min on 32 vCPUs (Intel Xeon).", "r²SCAN+rVV10 single point with independent-particle optics (66 atoms, 30 k-points, 289 bands, k·p interpolation between the k-points): 61 s on 16 vCPUs (AMD EPYC).", "r²SCAN+rVV10 single point with independent-particle optics (66 atoms, 30 k-points, 1 k-point for the optics, 87 empty bands): 55 s on 16 vCPUs (AMD EPYC).", "Together these used 90 vCPU-minutes."]}}